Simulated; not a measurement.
{"formula": "BiInO3", "space_group": "Pna2_1", "property": "spontaneous polarisation and its reversal", "method": {"name": "r²SCAN, by the Berry phase along a path from a relaxed non-polar structure, at 0 K", "program": "The DFT code, with our own scripts for that structure, the path, the branch and the barrier", "known_error": "In our tests on 22 ferroelectric phases, the polarisation at 0 K was typically 28% from the one measured at finite temperature and usually too high, by half or more in all five with barriers under 5 meV per atom. At worst it was 6.6 times the measured one in SrBi₂Ta₂O₉ and 3.5 times in Sn₂P₂S₆, or 1.9 and 2.3 times other published values, which we took up only after seeing those misses. No measurement tests the barrier or the field."}, "notes": ["The polarisation is the change from the reference, a non-polar structure halfway to the reversed crystal, on the one branch that the Berry phase follows over 6 points of a path from there to the crystal, which are interpolated and not relaxed. It is the charge that this route carries, and one that moves other atoms, or turns whole molecules, can give another size or the opposite sign.", "The reference was relaxed with its symmetry held, and is given with its own axes, origin and order of sites.", "The shifts of the crystal's sites run from the reference to the crystal, and are measured from the mean of the O atoms.", "The ideal field comes from the path's steepest slope of the energy against the polarisation, with the whole crystal turning over at once. Real crystals switch at far lower fields, by moving the walls between domains, if they don't break down first.", "Of two possible references that were found, DFT was given only the one that a learned potential, PET-OMat, chose after relaxing each itself. No value here is the potential's.", "Where a cation has a lone pair, as Pb, Bi and Sn can, r²SCAN can greatly overstate the polar distortion, as it did in PbTiO₃ and Sn₂P₂S₆.", "The values leave out spin–orbit coupling.", "The remaining notes are on the crystal's structure and ground state.", "With spin–orbit coupling a gap in r²SCAN is usually too narrow, so it needn't be nearer the real one than the gap without."], "caution": "Some of these results are doubtful; see the notes after them.", "structure": {"cell": {"a": 5.964, "b": 5.624, "c": 8.437}, "sites": [["Bi", "4a", 0.062, 0.0049, 0], ["In", "4a", 0.0023, 0.5024, 0.2208], ["O", "4a", 0.0457, 0.6109, 0.4619], ["O", "4a", 0.1671, 0.163, 0.2253], ["O", "4a", 0.2046, 0.1971, 0.6427]], "relaxed_in": "r²SCAN", "starting_structure": "a calculated one from the Materials Project"}, "values": {"spontaneous_polarisation_μC_per_cm2": 72.2, "switching_barrier_upper_bound_meV_per_atom": 12.7, "polar_well_depth_upper_bound_meV_per_atom": 7.7, "ideal_switching_field_upper_bound_MV_per_cm": 6.7, "its_components_along_the_axes_μC_per_cm2": {"c": 72.2}, "quanta_between_branches_μC_per_cm2": {"c": 47.8}, "shifts_along_the_polarisation_Å": {"Bi": 0.48, "In": 0.23, "O1": 0.16, "O2": -0.22, "O3": 0.06}, "reference_band_gap_eV": 3.0, "reference_energy_above_the_crystal_meV_per_atom": 7.7, "reference_structure": {"space_group": "Pnma", "cell": {"a": 6.038, "b": 8.125, "c": 5.6}, "sites": [["Bi", "4c", 0.0409, 0.25, 0.4881], ["In", "4a", 0, 0, 0], ["O", "4c", 0.4548, 0.25, 0.6327], ["O", "8d", 0.1842, 0.5576, 0.6701]]}}, "ground_state": {"method": "r²SCAN", "program": "dft", "energy_above_hull_meV_per_atom": 29, "magnetic_order": "none"}, "notes_on_the_results": {"notes": ["The path has a hump, 50% of the way from the crystal to the reference. It may be far smaller or absent on a better path, and another route could be easier. Without the hump, the barrier would be the reference's own height.", "The path has a gap at every point that was calculated.", "The remaining notes are on the crystal's structure and ground state.", "Without spin–orbit coupling, a wide gap in r²SCAN of an oxide of Bi is typically within about 10% of the measured edge of absorption."]}, "run_times": {"this_property": ["The learned potential PET-OMat, screening of polarisation-switching paths (20 atoms, 2 paths): 13 s on 4 vCPUs (AMD EPYC).", "r²SCAN relaxation (20 atoms, 36 k-points, 9 steps): 61 s on 4 vCPUs (AMD EPYC).", "r²SCAN single point (20 atoms, 144 k-points): 14 s on 4 vCPUs (AMD EPYC).", "r²SCAN single point with band energies (20 atoms, 36 k-points, bands at 74 k-points): 12 s on 16 vCPUs (Intel Xeon).", "r²SCAN single point with band energies, 2 runs (20 atoms, 36 k-points): 8 s (bands at 7 k-points) and 12 s (bands at 21 k-points) on 4 vCPUs (AMD EPYC).", "r²SCAN single point with Berry-phase polarisation, 6 runs (20 atoms, 75 k-points): 46 s to 1.8 min each on 4 vCPUs (AMD EPYC), summing to 6.3 min.", "Together these used 36 vCPU-minutes."]}}